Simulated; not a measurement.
{"formula": "Cu2MgSiSe2S2", "space_group": "Fmm2", "property": "lattice thermal conductivity", "of": {"temperature_K": 600}, "method": {"name": "the phonons' Boltzmann equation with three-phonon, four-phonon and isotope scattering, and wave-like tunnelling between branches, on forces from r²SCAN", "program": "The DFT code, phono3py 4.13 and FourPhonon 1.3, with our own scripts for the force constants", "known_error": "In our test of r²SCAN near 300 K on 7 crystals with such strongly damped phonons, it was typically a factor of 1.4 from the measured value, and mostly too low."}, "notes": ["Se and S are ordered here on sites with like surroundings, over which a real sample may mix them at random. The conductivity is the ordered model's. Scattering by disorder is left out, so the disordered alloy's may be several times lower, above all where it mixes unlike masses.", "The conductivity is a mean over directions, for the perfect lattice as it is at 0 K, whether or not that survives to this temperature.", "The force constants were fitted to the forces in 178 randomly displaced supercells, with Born charges found by perturbation theory with r²SCAN.", "The strongest bonds set the cubic forces' share, which says little of a loosely held atom.", "The carriers' medians are weighted by the heat that each mode carries, and that of the free path needn't be the product of the other two. These medians follow whichever modes still carry the heat, so more scattering can raise them.", "Branches are counted from the lowest at each wavevector.", "The phonons' mesh has 1,620 wavevectors, and a listed mode's share of the heat is that of all its equivalent wavevectors together. The modes nearest Γ also stand for the longer waves that the mesh misses, so their shares, and those of the lowest frequencies, depend on the mesh. The four-phonon rates are sampled at random, so the lifetime and share of a mode that is scattered mostly that way can be far off.", "Tunnelling between branches is in the conductivity, and is left out of the shares of the heat and of the medians.", "The grains' walls are taken to scatter every phonon. The values by axis within one grain have the bulk crystal's tunnelling.", "Wavevectors q are in the reciprocal axes of the conventional cell.", "The remaining notes are on the crystal's structure and ground state.", "r²SCAN puts Cu's and Ag's filled d levels too high, so such a compound's gap is typically 0.6 to 1.1 eV too narrow, and can close."], "caution": "Some of these results are doubtful; see the notes after them.", "values": {"conductivity_W_per_m_K": 2.5, "conductivity_by_axis_W_per_m_K": {"a": 2.8, "b": 2.5, "c": 2.1}, "isotopically_pure_conductivity_W_per_m_K": 2.5, "conductivity_in_100_nm_grains_W_per_m_K": 1.6, "conductivity_by_axis_within_one_100_nm_grain_W_per_m_K": {"a": 2.1, "b": 1.5, "c": 1.3}, "frequency_below_which_heat_is_carried_in_100_nm_grains_cm-1": {"50%": 46, "90%": 145}, "percent_of_heat_by_the_lowest_three_branches_in_100_nm_grains": 75, "lattice_thermal_diffusivity_mm2_per_s": 1.2, "isochoric_heat_capacity_MJ_per_m3_K": 2.0, "heat_carriers": {"median_free_path_nm": 51, "median_speed_km_per_s": 2.5, "median_lifetime_ps": 18, "percent_of_heat_capacity_that_carries_half_the_heat": 0.41}, "frequency_below_which_heat_is_carried_cm-1": {"50%": 36, "90%": 117}, "percent_of_heat_by_frequency_cm-1": {"0 to 20": 20, "20 to 40": 35, "40 to 60": 25, "60 to 80": 6, "80 to 100": 2, "100 to 120": 2, "120 to 140": 2, "140 to 160": 2, "over 160": 5}, "percent_of_heat_by_branch": {"1": 35, "2": 31, "3": 18, "4": 1, "5": 2, "6": 1, "7 to 24": 12}, "modes_that_carry_the_most_heat": [{"branch": 2, "at": "q = (0, 1/9, 0)", "equivalent_wavevectors": 2, "frequency_cm-1": 16, "speed_km_per_s": 3.2, "lifetime_ps": 140, "percent_of_heat": 3.2}, {"branch": 3, "at": "q = (0, 1/9, 0)", "equivalent_wavevectors": 2, "frequency_cm-1": 25, "speed_km_per_s": 5.2, "lifetime_ps": 45, "percent_of_heat": 2.7}, {"branch": 1, "at": "q = (0, 1/9, 1/5)", "equivalent_wavevectors": 4, "frequency_cm-1": 19, "speed_km_per_s": 2.5, "lifetime_ps": 83, "percent_of_heat": 2.4}, {"branch": 1, "at": "q = (0, 1/9, 0)", "equivalent_wavevectors": 2, "frequency_cm-1": 10, "speed_km_per_s": 2.0, "lifetime_ps": 260, "percent_of_heat": 2.4}, {"branch": 1, "at": "q = (1/9, 0, 0)", "equivalent_wavevectors": 2, "frequency_cm-1": 10, "speed_km_per_s": 2.0, "lifetime_ps": 250, "percent_of_heat": 2.3}, {"branch": 3, "at": "q = (0, 1/9, 1/5)", "equivalent_wavevectors": 4, "frequency_cm-1": 42, "speed_km_per_s": 5.1, "lifetime_ps": 17, "percent_of_heat": 2.1}, {"branch": 1, "at": "q = (1/9, 0, 1/5)", "equivalent_wavevectors": 4, "frequency_cm-1": 18, "speed_km_per_s": 2.4, "lifetime_ps": 69, "percent_of_heat": 1.9}, {"branch": 3, "at": "q = (1/9, 1/9, 1/5)", "equivalent_wavevectors": 8, "frequency_cm-1": 47, "speed_km_per_s": 4.5, "lifetime_ps": 12, "percent_of_heat": 1.9}], "heat_capacity_weighted_anharmonic_linewidth_percent_of_frequency": 5.8, "that_linewidth_without_four_phonon_scattering_percent": 3.7, "cubic_forces_at_classical_thermal_displacements_percent_of_harmonic": 28, "four_phonon_percent_of_heat_carrying_phonons_scattering": 25, "tunnelling_percent_of_conductivity": 8}, "structure": {"cell": {"a": 7.811, "b": 7.832, "c": 10.548}, "sites": [["Cu", "8b", 0.25, 0.25, 0], ["Mg", "4a", 0, 0, 0.2234], ["Si", "4a", 0, 0, 0.7328], ["Se", "8c", 0, 0.2318, 0.864], ["S", "8d", 0.2214, 0, 0.6101]], "relaxed_in": "r²SCAN", "starting_structure": "a calculated one from the Open Quantum Materials Database"}, "ground_state": {"method": "r²SCAN", "program": "dft", "energy_above_hull_meV_per_atom": 25, "magnetic_order": "none"}, "notes_on_the_results": {"notes": ["The conductivity would be 33% higher without four-phonon scattering, and unchanged in the relaxation-time approximation.", "Our own correction for the longest sound waves, which phono3py's mesh samples poorly, gives 13% of the conductivity.", "Tunnelling isn't calculated again for the mean values without four-phonon scattering, with one isotope of each element and in grains, but is held at 0.21 W/(m K).", "By the fitted force constants, the lowest optical mode at Γ is 68 cm⁻¹, with 45% of its kinetic energy on Cu, 40% on Se and 11% on Mg; and the lowest mode of the waves that double the cell, at the zone-boundary point q = (0, 1, 0), is 48 cm⁻¹, with 65% of its kinetic energy on Cu and 29% on Se.", "At 600 K its phonons are strongly damped. Heat then also shifts their frequencies, which is left out, and can change the value by a third or more.", "A separate calculation of its harmonic spectrum, by frozen waves, found no imaginary mode at its own wavevectors."]}, "run_times": {"this_property": ["Drawing of randomly displaced supercells: 1 s on 4 vCPUs (Intel Xeon).", "r²SCAN single point, 76 runs: from 10 s (24 atoms, 32 k-points) to 26 s (40 atoms, 24 k-points) on 16 vCPUs, summing to 19 min.", "r²SCAN single point, 106 runs: from 18 s (24 atoms, 12 k-points) to 42 s (32 atoms, 12 k-points) on 4 vCPUs (AMD EPYC), summing to 54 min.", "r²SCAN DFPT permittivity and Born charges with their ground state (8 atoms, 96 k-points, further k-points of its own for the field's response): 27 s on 16 vCPUs (AMD EPYC).", "phono3py and FourPhonon, phonon Boltzmann transport with three-phonon scattering and randomly sampled four-phonon processes, after a fit of force constants to given forces (8 atoms, 1,620 three-phonon q-points): 7.1 min on 16 vCPUs (Intel Xeon).", "Together these used 11 vCPU-hours."]}}